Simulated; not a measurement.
{"formula": "Na5NpSe6", "space_group": "C2/m", "property": "band gap", "method": {"name": "HSE06, without phonons or spin–orbit coupling", "program": "dft"}, "notes": ["HSE06 exaggerates a metal's splitting of the spins, and can make a half-metal of one that really has no such gap, or no moments.", "The calculation keeps the crystal's symmetry, so it could miss a gap that needs orbitals or charges to order, or atoms to pair.", "The remaining notes are on the crystal's structure and ground state.", "A partly filled 5f shell has several states in r²SCAN, and a calculation can end in one that is up to 0.1 eV per atom above the lowest, with another gap and another ranking of the magnetic orders.", "The ground state's moments on neptunium are the spins alone, without the orbital moments that spin–orbit coupling brings. The real moments on neptunium, and their order, may be quite different, or they may vanish.", "r²SCAN+rVV10 can give a metal moments that are too large, or that the real one lacks, and can choose the wrong order."], "caution": "Some of these results are doubtful; see the notes after them.", "values": {"band_gap_eV": 0.0, "gap_of_one_spin_eV": 3.12}, "structure": {"cell": {"a": 7.208, "b": 12.51, "c": 7.11, "beta": 110.26}, "sites": [["Na", "2a", 0, 0, 0], ["Na", "4g", 0, 0.3239, 0], ["Na", "4h", 0, 0.1675, 0.5], ["Np", "2d", 0, 0.5, 0.5], ["Se", "4i", 0.2755, 0, 0.7322], ["Se", "8j", 0.2315, 0.3469, 0.735]], "relaxed_in": "r²SCAN+rVV10", "starting_structure": "a calculated one from the Alexandria database"}, "ground_state": {"method": "r²SCAN+rVV10", "program": "dft", "energy_above_hull_meV_per_atom": 105, "band_gap_eV": 0.0, "band_gap_with_spin_orbit_eV": 0.0, "magnetic_order": "ferrimagnetic"}, "notes_on_the_results": {"notes": ["It is a half-metal in HSE06: the spin of the negative moments has a gap of 3.12 eV, with the Fermi level about 0.3 eV above the gap's lower edge.", "In r²SCAN+rVV10 it is a half-metal too.", "The remaining notes are on the crystal's structure and ground state.", "The ground state's Fermi level lies about 0.2 eV below a gap of about 0.4 eV, with 1 hole between them for every 12 atoms. r²SCAN puts the filled 5f levels of neptunium too high and the empty ones too low, which can close a gap, and then makes its magnetic order unreliable."], "on_the_method": {"known_error": "In our tests HSE06 and r²SCAN disagreed on which magnets are half-metals, as on Co₂MnSi and Co₂FeSi, and we have no test of one spin's gap against measurement."}}, "run_times": {"this_property": ["HSE06 single point with band energies (12 atoms, 60 k-points, bands at 12 k-points, spin-polarised): 32 min on 16 vCPUs (AMD EPYC).", "PBEsol+U single point, 5 runs (12 atoms, 8 k-points, spin-polarised): 8 to 71 s each on 4 vCPUs (AMD EPYC), summing to 1.8 min.", "PBEsol+U search for the lowest filling of the orbitals (12 atoms, 8 k-points, spin-polarised, light settings): 63 s on 4 vCPUs (AMD EPYC).", "HSE06 single point (12 atoms, 60 k-points, spin-polarised): 14 min on 16 vCPUs (Intel Xeon).", "Together these used 12 vCPU-hours."]}}